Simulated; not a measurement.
{"material": "amorphous SiO₂/largely crystalline HfO₂ with an oxide layer of 75% Ca and 25% In", "family": "dipole layers between amorphous silica and largely crystalline hafnia", "design": {"dopant": "In", "codopant": "Ca", "share": 75}, "added_cations_1e14_per_cm2": {"Ca": 5.44, "In": 1.81}, "method": "Learned potentials made this structure. NEP89 quenched the two films, and PET-MAD relaxed them, and then, with every mass set to 25 u, melted the middle of the stack at 5000 K, held it at 3200 K for 4.5 ps, cooled it to 1400 K in 9 ps and then to 100 K, and relaxed it. r²SCAN at 500 eV (PAW, Γ point, dipole correction) then relaxed it for up to 12 steps, towards 0.12 eV/Å. Atoms tagged 0 stayed where the potentials put them, and those tagged 2 moved as one body. The undoped stacks' and crystalline oxides' values were calculated beforehand in the DFT code, with the same PAW files. A threshold shift is the vacuum step of a blank, which is the same stack with a layer of HfO₂, less this stack's.", "check_against_measurements": "This method missed its check: for six elements, differences between mean shifts were 0.32 V off, where 0.25 was allowed and predicting no change gives 0.44. That supports a large change's direction, and not its size. The other quantities are unchecked. No measured shift was compared for Ca. No measured shift was compared for In.", "limits": "There is no silicon channel, gate metal or fixed charge, and the layer was put at the interface by hand. The potentials have no explicit long-range electrostatics. PET-MAD's energies favour large dipoles more than r²SCAN's do, so it probably exaggerates differences between layers. The slab's free faces can set its gap. The melt's height is fixed by an assumed volume for each oxide, which the added thickness mostly repeats.", "note": "This is one small glass. Its step scatters from glass to glass by 0.6 to 1.2 V, depending on the layer, so only the mean of many is a prediction. A state's shares are as the DFT code divides it among the atoms, and another division would give other shares.", "zero_of_the_shifts": "The blank only adds HfO₂ to HfO₂, which should shift nothing, yet its vacuum step lies 0.26 ± 0.05 V from that of the stack with no layer, for an unknown cause. So the zero of these shifts is unsure by about that much, and those from the blank were mostly more negative than the measured ones.", "threshold_shift_of_all_cells_V": {"mean": -0.703, "standard_error": 0.071, "cells": 127, "mean_from_the_stack_with_no_layer": -0.442}, "r2SCAN": {"vacuum_step_hafnia_less_silica_eV": 0.246, "slab_gap_eV": 2.73, "highest_filled_state_shares": {"Si": 0.0, "O": 0.94, "Hf": 0.05, "In": 0.0, "Ca": 0.0}, "lowest_empty_state_shares": {"Si": 0.03, "O": 0.55, "Hf": 0.06, "In": 0.33, "Ca": 0.03}, "threshold_shift_V": -1.726, "largest_force_left_eV_per_angstrom": 0.111, "dopants": {"Ca": {"effective_coordination_number": 4.32, "oxygen_bond_angstrom": 2.306, "share_of_its_oxygens_on_Si": 0.67, "share_of_its_oxygens_on_Hf": 0.46}, "In": {"effective_coordination_number": 4.46, "oxygen_bond_angstrom": 2.111, "share_of_its_oxygens_on_Si": 0.5, "share_of_its_oxygens_on_Hf": 0.5}}, "Si_O_Si_bridges": 38, "oxygens_on_one_Si": 20, "O_O_bonds": 0}, "structure_from_the_learned_potentials": {"cell_angstrom": [10.5, 10.5, 29.0], "elements": "Si O Si O O O O O O Si O O Si O O O Si O O O Si O O O Si O O O O O Si O Si Si Si Si Si Si O O O O O Si Si O O O Si O O Si O Si Si O O Si O Si O O O O Si O O O O O Si O O Hf O O O O O O O O Hf Hf O Hf O O Hf O O O O O O O O O Hf Hf Hf Hf Hf Hf Hf O Hf O O O O O Hf Hf Hf Hf O O O Hf O O O Hf O O O Hf O O O O O Hf Hf O O O O Hf O Hf O O O O O In Ca Ca O Ca O O Ca O O O Ca In Ca", "tags": "00101001100001000111111100000101000011100011011011010110011001000110111021122122111211212121211222121211122111121121221122221122221212211212122111111111111111111", "positions_angstrom": [[4.132, 8.754, 6.035], [2.688, 8.373, 5.333], [8.685, 7.702, 11.724], [7.721, 10.191, 6.396], [8.05, 0.176, 15.077], [3.812, 10.216, 6.643], [1.936, 1.716, 6.154], [5.425, 4.975, 10.494], [3.269, 0.291, 14.18], [5.612, 3.394, 6.747], [0.353, 2.418, 8.243], [10.269, 0.332, 6.75], [8.254, 7.881, 8.571], [9.498, 2.824, 10.42], [8.756, 3.938, 8.006], [3.432, 5.638, 8.453], [9.342, 2.672, 8.837], [4.017, 2.71, 10.332], [1.984, 6.322, 12.822], [6.532, 2.546, 10.731], [3.104, 7.369, 13.478], [5.508, 9.271, 10.745], [0.063, 2.051, 12.796], [1.496, 6.26, 10.141], [0.407, 1.832, 6.705], [3.043, 1.366, 8.423], [9.001, 9.326, 8.553], [4.945, 4.82, 6.324], [0.233, 7.231, 5.655], [10.06, 6.819, 11.792], [9.237, 6.753, 6.093], [3.472, 7.976, 9.819], [8.638, 3.799, 6.379], [2.546, 6.866, 9.078], [3.883, 5.871, 6.898], [1.753, 7.31, 6.181], [0.921, 5.98, 11.622], [6.586, 2.4, 12.428], [2.571, 8.1, 14.824], [9.83, 2.774, 5.878], [2.514, 5.866, 6.003], [5.71, 3.415, 8.351], [1.541, 2.088, 10.606], [9.006, 6.88, 16.645], [7.04, 8.724, 6.177], [7.761, 1.265, 12.442], [8.712, 6.055, 15.355], [8.46, 1.379, 8.359], [5.406, 3.5, 9.97], [8.938, 9.297, 11.878], [4.424, 7.41, 6.923], [1.151, 2.522, 16.828], [5.634, 8.903, 5.373], [3.921, 9.162, 10.886], [0.319, 2.776, 11.389], [9.16, 6.843, 7.716], [8.917, 5.226, 5.666], [2.958, 1.557, 10.026], [8.038, 7.507, 10.118], [3.354, 1.25, 6.854], [6.888, 8.104, 7.699], [0.674, 4.356, 11.818], [7.098, 3.296, 6.082], [4.581, 2.198, 6.343], [8.854, 0.055, 7.509], [3.159, 0.071, 10.687], [6.724, 3.711, 13.291], [1.863, 7.658, 7.8], [7.829, 6.661, 17.89], [3.573, 8.386, 12.298], [4.168, 1.623, 13.965], [8.114, 7.74, 5.43], [9.18, 1.518, 23.612], [6.843, 1.662, 18.543], [7.967, 5.09, 19.992], [6.37, 1.516, 23.663], [9.18, 5.02, 23.61], [0.052, 8.327, 19.689], [1.44, 3.267, 21.851], [3.936, 8.517, 23.614], [5.348, 8.52, 19.242], [2.697, 4.706, 19.665], [6.684, 4.871, 18.276], [10.475, 10.265, 23.239], [2.689, 8.975, 19.913], [2.189, 10.097, 15.75], [3.931, 1.523, 23.608], [3.522, 9.19, 16.923], [7.808, 1.518, 22.14], [5.378, 3.094, 17.911], [3.972, 6.766, 21.654], [0.27, 10.059, 14.796], [9.186, 8.519, 23.613], [3.318, 2.995, 14.01], [8.053, 3.312, 18.042], [3.928, 5.021, 23.614], [6.37, 5.016, 23.664], [3.965, 3.274, 21.654], [9.567, 3.082, 19.596], [5.225, 6.767, 23.239], [7.06, 8.8, 18.202], [2.559, 5.018, 22.138], [1.375, 5.162, 18.117], [9.329, 6.761, 19.583], [4.151, 3.176, 19.623], [6.691, 3.268, 21.85], [10.477, 6.767, 23.235], [2.416, 1.55, 16.588], [8.109, 0.119, 17.911], [5.368, 1.488, 19.955], [7.978, 1.795, 20.104], [9.217, 3.266, 21.656], [4.181, 7.373, 16.189], [9.566, 10.473, 16.46], [7.807, 5.018, 22.139], [4.269, 10.255, 19.485], [9.22, 10.266, 21.655], [1.121, 5.018, 23.661], [0.029, 5.066, 19.685], [0.883, 10.07, 19.525], [1.12, 1.516, 23.667], [6.377, 8.519, 23.665], [6.694, 10.266, 21.847], [5.22, 3.268, 23.237], [5.3, 4.908, 19.655], [7.913, 8.319, 19.93], [6.696, 6.769, 21.853], [5.228, 10.266, 23.238], [1.444, 10.268, 21.851], [3.97, 10.264, 21.656], [10.46, 1.299, 19.722], [9.22, 6.769, 21.653], [2.841, 1.372, 19.85], [2.563, 8.519, 22.139], [2.556, 1.518, 22.14], [6.024, 8.39, 16.243], [2.922, 6.366, 17.425], [1.446, 6.769, 21.845], [10.322, 1.938, 16.137], [10.471, 3.266, 23.24], [0.829, 10.062, 17.482], [7.812, 8.518, 22.14], [1.127, 8.516, 23.662], [5.673, 0.093, 17.845], [5.189, 1.522, 12.695], [0.769, 3.164, 18.274], [10.318, 6.41, 17.523], [6.072, 10.404, 15.715], [6.819, 5.714, 14.279], [4.211, 3.682, 16.018], [5.514, 5.637, 16.654], [7.273, 0.109, 10.64], [8.908, 8.501, 16.722], [4.382, 6.592, 14.153], [5.826, 6.942, 11.045], [1.703, 4.028, 16.264], [5.174, 1.67, 15.284], [7.488, 7.085, 12.565], [3.966, 6.781, 19.467], [9.358, 0.323, 13.378], [1.25, 3.661, 14.062]]}, "structure_after_r2SCAN": {"cell_angstrom": [10.5, 10.5, 29.0], "elements": "Si O Si O O O O O O Si O O Si O O O Si O O O Si O O O Si O O O O O Si O Si Si Si Si Si Si O O O O O Si Si O O O Si O O Si O Si Si O O Si O Si O O O O Si O O O O O Si O O Hf O O O O O O O O Hf Hf O Hf O O Hf O O O O O O O O O Hf Hf Hf Hf Hf Hf Hf O Hf O O O O O Hf Hf Hf Hf O O O Hf O O O Hf O O O Hf O O O O O Hf Hf O O O O Hf O Hf O O O O O In Ca Ca O Ca O O Ca O O O Ca In Ca", "tags": "00101001100001000111111100000101000011100011011011010110011001000110111021122122111211212121211222121211122111121121221122221122221212211212122111111111111111111", "positions_angstrom": [[4.132, 8.754, 6.035], [2.688, 8.373, 5.333], [8.747, 7.722, 11.688], [7.721, 10.191, 6.396], [8.296, 0.136, 14.995], [3.812, 10.216, 6.643], [1.936, 1.716, 6.154], [5.424, 5.023, 10.453], [3.575, 0.1, 14.054], [5.612, 3.394, 6.747], [0.353, 2.418, 8.243], [10.269, 0.332, 6.75], [8.254, 7.881, 8.571], [9.551, 2.851, 10.407], [8.756, 3.938, 8.006], [3.432, 5.638, 8.453], [9.342, 2.672, 8.837], [4.116, 2.681, 10.336], [2.065, 6.308, 12.767], [6.661, 2.655, 10.7], [3.216, 7.306, 13.406], [5.552, 9.221, 10.672], [0.191, 2.019, 12.728], [1.502, 6.236, 10.122], [0.407, 1.832, 6.705], [3.043, 1.366, 8.423], [9.001, 9.326, 8.553], [4.945, 4.82, 6.324], [0.233, 7.231, 5.655], [10.12, 6.841, 11.778], [9.237, 6.753, 6.093], [3.441, 8.013, 9.773], [8.638, 3.799, 6.379], [2.546, 6.866, 9.078], [3.883, 5.871, 6.898], [1.753, 7.31, 6.181], [0.96, 5.974, 11.616], [6.732, 2.441, 12.386], [2.726, 8.0, 14.774], [9.83, 2.774, 5.878], [2.514, 5.866, 6.003], [5.71, 3.415, 8.351], [1.611, 2.142, 10.549], [9.397, 6.772, 16.443], [7.04, 8.724, 6.177], [7.956, 1.367, 12.401], [9.139, 5.945, 15.14], [8.46, 1.379, 8.359], [5.462, 3.537, 9.97], [8.992, 9.32, 11.801], [4.424, 7.41, 6.923], [1.531, 2.398, 16.692], [5.634, 8.903, 5.373], [3.966, 9.154, 10.836], [0.386, 2.795, 11.347], [9.16, 6.843, 7.716], [8.917, 5.226, 5.666], [3.024, 1.567, 10.024], [8.067, 7.484, 10.116], [3.354, 1.25, 6.854], [6.888, 8.104, 7.699], [0.715, 4.358, 11.82], [7.098, 3.296, 6.082], [4.581, 2.198, 6.343], [8.854, 0.055, 7.509], [3.218, 0.082, 10.688], [6.737, 3.734, 13.288], [1.863, 7.658, 7.8], [8.197, 6.524, 17.651], [3.676, 8.334, 12.236], [4.378, 1.484, 13.821], [8.114, 7.74, 5.43], [9.524, 1.367, 23.406], [7.178, 1.527, 18.325], [8.322, 4.929, 19.758], [6.715, 1.364, 23.457], [9.524, 4.869, 23.404], [0.364, 8.22, 19.514], [1.785, 3.116, 21.645], [4.28, 8.365, 23.408], [5.665, 8.363, 18.968], [3.051, 4.555, 19.48], [7.038, 4.723, 18.075], [10.819, 10.114, 23.033], [3.021, 8.822, 19.716], [2.448, 9.972, 15.644], [4.275, 1.372, 23.402], [3.844, 9.098, 16.77], [8.152, 1.366, 21.934], [5.717, 2.978, 17.691], [4.316, 6.615, 21.448], [0.528, 9.985, 14.634], [9.53, 8.368, 23.407], [3.465, 2.81, 13.851], [8.391, 3.167, 17.794], [4.272, 4.869, 23.408], [6.714, 4.865, 23.458], [4.31, 3.123, 21.448], [9.88, 2.972, 19.401], [5.569, 6.616, 23.033], [7.409, 8.655, 17.983], [2.903, 4.867, 21.932], [1.724, 5.037, 17.96], [9.678, 6.639, 19.39], [4.496, 3.026, 19.421], [7.035, 3.116, 21.644], [10.822, 6.616, 23.029], [2.783, 1.407, 16.494], [8.474, -0.032, 17.8], [5.682, 1.337, 19.713], [8.278, 1.701, 19.892], [9.561, 3.115, 21.45], [4.463, 7.279, 16.034], [9.871, 10.383, 16.323], [8.152, 4.866, 21.933], [4.578, 10.099, 19.262], [9.564, 10.114, 21.449], [1.465, 4.867, 23.455], [0.38, 4.958, 19.504], [1.201, 9.964, 19.404], [1.464, 1.365, 23.461], [6.721, 8.368, 23.459], [7.038, 10.115, 21.641], [5.564, 3.116, 23.031], [5.659, 4.745, 19.455], [8.219, 8.154, 19.704], [7.04, 6.617, 21.647], [5.572, 10.114, 23.032], [1.788, 10.116, 21.645], [4.314, 10.113, 21.45], [10.764, 1.189, 19.519], [9.564, 6.618, 21.447], [3.146, 1.197, 19.642], [2.907, 8.367, 21.933], [2.901, 1.367, 21.934], [6.327, 8.242, 15.976], [3.271, 6.243, 17.265], [1.791, 6.618, 21.639], [10.725, 1.864, 15.91], [10.815, 3.115, 23.034], [1.121, 9.954, 17.326], [8.156, 8.366, 21.934], [1.471, 8.365, 23.456], [6.028, -0.056, 17.621], [5.399, 1.431, 12.536], [1.07, 3.057, 18.098], [10.704, 6.32, 17.327], [6.283, 10.276, 15.513], [7.106, 5.71, 14.314], [4.56, 3.602, 15.783], [5.858, 5.546, 16.443], [7.254, 0.131, 10.711], [9.249, 8.394, 16.494], [4.539, 6.527, 13.987], [5.813, 6.918, 11.26], [2.116, 3.901, 16.146], [5.441, 1.572, 15.087], [7.58, 7.135, 12.59], [4.335, 6.623, 19.289], [9.538, 0.306, 13.3], [1.376, 3.504, 14.038]]}, "run_times": ["melt and quench of 2 cells with the learned potential PET-MAD, 64 runs (161 atoms): 2,178 to 7,550 s each on 4 vCPUs (AMD EPYC, Intel Xeon).", "r²SCAN relaxation, 127 runs (161 atoms): 115 to 838 s each on 16 vCPUs (AMD EPYC, Intel Xeon).", "HSE06 single point, 4 runs (161 atoms): 594 to 730 s each on 16 vCPUs (AMD EPYC)."]}